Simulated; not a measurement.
{"material": "amorphous SiO₂/largely crystalline HfO₂ with an oxide layer of 75% Ta and 25% Gd", "family": "dipole layers between amorphous silica and largely crystalline hafnia", "design": {"dopant": "Gd", "codopant": "Ta", "share": 75}, "added_cations_1e14_per_cm2": {"Gd": 1.81, "Ta": 5.44}, "method": "Learned potentials made this structure. NEP89 quenched the two films, and PET-MAD relaxed them, and then, with every mass set to 25 u, melted the middle of the stack at 5000 K, held it at 3200 K for 4.5 ps, cooled it to 1400 K in 9 ps and then to 100 K, and relaxed it. r²SCAN in VASP at 420 eV (PAW, Γ point, dipole correction) then relaxed it for up to 12 steps, towards 0.12 eV/Å. Atoms tagged 0 stayed where the potentials put them, and those tagged 2 moved as one body. A threshold shift is the vacuum step of a blank, which is the same stack with a layer of HfO₂, less this stack's. The learned potential is poor for open 4f shells, so it melted Y in place of Gd, and only the DFT relaxation tells the two apart. There Gd is trivalent, with its 4f electrons held in the core, so their levels are left out of the gap. Our DFT code has no PAW file of Eu, Gd or Yb with 4f in the core, so VASP calculated these cells. The undoped ones are our DFT code's.", "check_against_measurements": "This method missed its check: for six elements, differences between mean shifts were 0.32 V off, where 0.25 was allowed and predicting no change gives 0.44. That supports a large change's direction, and not its size. The other quantities are unchecked. Measured with Gd alone, in other stacks: about −0.35 V from a cap of unknown dose, though +0.11 V without the gate's silicon overlayer (Caraveo-Frescas et al., Applied Physics Letters, 2012).", "limits": "There is no silicon channel, gate metal or fixed charge, and the layer was put at the interface by hand. The potentials have no explicit long-range electrostatics. PET-MAD's energies favour large dipoles more than r²SCAN's do, so it probably exaggerates differences between layers. The slab's free faces can set its gap. The melt's height is fixed by an assumed volume for each oxide, which the added thickness mostly repeats.", "note": "This is one small glass. Its step scatters from glass to glass by 0.6 to 1.2 V, depending on the layer, so only the mean of many is a prediction. A state's shares are of its weight inside VASP's PAW spheres, and another division would give other shares.", "zero_of_the_shifts": "The blank only adds HfO₂ to HfO₂, which should shift nothing, yet its vacuum step lies 0.26 ± 0.05 V from that of the stack with no layer, for an unknown cause. So the zero of these shifts is unsure by about that much, and those from the blank were mostly more negative than the measured ones. This layer's mean shift is negative from the blank and positive from the stack with no layer, so the calculation doesn't show which way it moves a threshold.", "threshold_shift_of_all_cells_V": {"mean": -0.2, "standard_error": 0.069, "cells": 125, "mean_from_the_stack_with_no_layer": 0.067}, "r2SCAN": {"vacuum_step_hafnia_less_silica_eV": -0.806, "slab_gap_eV": 4.076, "highest_filled_state_shares": {"O": 0.94, "Si": 0.0, "Hf": 0.02, "Ta": 0.04, "Gd": 0.01}, "lowest_empty_state_shares": {"O": 0.12, "Si": 0.0, "Hf": 0.09, "Ta": 0.78, "Gd": 0.0}, "threshold_shift_V": -0.821, "largest_force_left_eV_per_angstrom": 0.114, "dopants": {"Gd": {"effective_coordination_number": 4.7, "oxygen_bond_angstrom": 2.281, "share_of_its_oxygens_on_Si": 0.36, "share_of_its_oxygens_on_Hf": 0.27}, "Ta": {"effective_coordination_number": 4.66, "oxygen_bond_angstrom": 1.929, "share_of_its_oxygens_on_Si": 0.12, "share_of_its_oxygens_on_Hf": 0.56}}, "Si_O_Si_bridges": 46, "oxygens_on_one_Si": 4, "O_O_bonds": 0}, "structure_from_the_learned_potentials": {"cell_angstrom": [10.5, 10.5, 30.0], "elements": "O O O Si O Si Si Si O O O O O O Si O Si Si O O O O O O Si O Si O O Si Si Si O Si O O O Si Si O O O O O O O O Si O O O Si O Si O O O O O O Si O Si O Si O Si O Si O Si O O O O O O O Hf O O O O O O Hf Hf Hf O Hf O Hf O O Hf O O O O O O O O O O Hf O O Hf O O O O Hf O Hf Hf O O O O Hf O Hf O O Hf O O O Hf Hf O O Hf Hf Hf Hf O Hf Hf O O Hf O Ta Ta O O O O O Ta O Ta O O Ta Gd O O O Gd O O O O Ta O O", "tags": "10100011111111100111100011000101010111110011101110101110000000100111000011211211212212221111122212121121122211221111222221211221111121222221222111111111111111111111111111", "positions_angstrom": [[5.687, 7.796, 11.599], [4.009, 0.845, 5.948], [1.036, 0.804, 12.234], [4.506, 9.771, 6.063], [3.148, 3.468, 6.415], [2.521, 4.906, 7.011], [3.72, 5.232, 9.919], [9.254, 2.913, 9.456], [5.18, 10.489, 12.459], [9.882, 5.045, 11.455], [7.59, 4.619, 12.56], [10.133, 9.163, 12.681], [1.44, 3.464, 12.095], [8.755, 7.153, 12.56], [5.335, 1.627, 12.422], [4.399, 2.02, 8.308], [7.486, 9.611, 6.254], [3.899, 2.275, 9.885], [4.406, 2.495, 13.438], [2.592, 1.457, 10.41], [7.531, 9.517, 12.166], [7.993, 0.663, 6.113], [10.472, 0.589, 6.497], [8.596, 8.468, 5.84], [6.012, 9.414, 11.582], [5.264, 5.343, 10.376], [9.773, 7.464, 6.396], [3.448, 8.718, 5.351], [9.188, 4.302, 8.525], [1.149, 9.816, 12.876], [3.411, 1.947, 7.01], [8.444, 5.745, 11.771], [0.634, 7.739, 5.506], [1.3, 2.06, 11.22], [2.069, 1.305, 7.668], [4.084, 9.969, 15.082], [1.295, 6.341, 12.48], [8.847, 8.658, 11.865], [0.634, 4.813, 12.508], [8.166, 2.933, 10.647], [2.666, 6.396, 6.303], [0.243, 10.16, 8.893], [9.048, 8.714, 10.265], [3.342, 3.74, 10.322], [0.186, 4.723, 14.056], [9.349, 5.873, 6.323], [5.884, 9.818, 10.009], [1.885, 7.373, 11.346], [0.892, 7.738, 10.138], [8.902, 1.745, 8.391], [5.147, 2.0, 10.854], [9.834, 4.478, 7.036], [3.054, 6.505, 10.658], [7.986, 3.041, 12.263], [0.171, 2.463, 10.122], [1.863, 9.152, 7.192], [10.144, 7.732, 7.972], [6.03, 9.548, 5.481], [9.42, 3.087, 6.231], [0.948, 4.583, 7.185], [9.185, 1.55, 6.791], [3.348, 5.159, 8.369], [6.069, 6.725, 10.402], [7.209, 9.273, 7.817], [2.166, 7.961, 6.077], [6.852, 2.04, 12.787], [10.343, 8.62, 9.295], [7.624, 6.28, 10.482], [1.078, 0.036, 7.553], [4.611, 9.432, 7.66], [5.838, 8.989, 8.615], [5.655, 7.423, 9.003], [0.405, 4.22, 21.036], [8.254, 6.815, 17.937], [1.644, 4.25, 24.596], [5.703, 4.996, 15.551], [8.489, 6.071, 15.187], [4.083, 0.741, 24.646], [9.915, 0.744, 19.334], [3.48, 2.608, 19.181], [1.679, 2.503, 22.64], [0.061, 3.953, 16.56], [1.643, 0.75, 24.593], [6.896, 7.744, 24.597], [0.472, 0.738, 21.036], [5.52, 4.244, 23.123], [0.272, 4.246, 23.121], [8.189, 5.993, 24.221], [3.2, 2.437, 16.047], [7.207, 2.464, 20.453], [3.329, 6.5, 19.764], [7.202, 6.022, 20.531], [0.695, 5.415, 18.642], [4.086, 4.243, 24.647], [5.52, 0.742, 23.124], [9.333, 0.746, 24.649], [5.828, 2.5, 15.978], [1.681, 9.494, 22.639], [1.321, 9.574, 14.439], [9.336, 4.245, 24.646], [8.647, 2.103, 15.802], [3.467, 4.868, 17.616], [9.652, 2.497, 22.831], [2.928, 0.857, 20.823], [8.311, 7.63, 20.719], [8.187, 9.492, 24.222], [9.657, 9.498, 22.833], [4.404, 2.492, 22.833], [7.363, 9.366, 20.562], [1.025, 10.158, 18.742], [6.93, 5.995, 22.637], [9.655, 5.995, 22.827], [0.874, 7.791, 20.902], [1.821, 5.13, 16.547], [5.761, 7.728, 20.993], [9.683, 4.057, 18.49], [8.186, 2.494, 24.224], [4.405, 9.492, 22.831], [6.932, 9.489, 22.64], [6.895, 4.247, 24.593], [1.645, 7.743, 24.59], [4.415, 0.851, 19.441], [1.681, 5.991, 22.634], [5.19, 9.452, 16.503], [8.294, 4.329, 20.073], [4.406, 5.992, 22.83], [0.269, 0.748, 23.123], [5.824, 0.724, 20.934], [2.887, 4.356, 20.787], [5.816, 4.157, 20.919], [1.812, 9.605, 20.492], [1.865, 2.606, 20.536], [9.337, 7.743, 24.643], [8.341, 0.758, 20.747], [0.272, 7.744, 23.118], [5.524, 7.742, 23.124], [2.936, 5.992, 24.219], [2.935, 2.494, 24.222], [4.085, 7.742, 24.647], [4.281, 4.506, 19.353], [2.937, 9.491, 24.221], [6.929, 2.493, 22.64], [6.892, 0.743, 24.593], [1.472, 5.888, 20.47], [1.233, 6.863, 16.081], [8.095, 8.612, 17.389], [7.177, 5.818, 16.378], [3.693, 9.223, 19.871], [7.018, 0.078, 16.852], [7.827, 4.204, 17.29], [9.366, 8.819, 16.128], [8.564, 2.143, 18.601], [7.195, 1.997, 17.039], [8.785, 9.58, 18.908], [10.069, 2.958, 14.892], [6.053, 2.207, 18.785], [4.061, 0.19, 17.614], [4.682, 7.72, 19.184], [10.338, 7.479, 14.707], [4.199, 7.937, 17.417], [6.62, 7.869, 16.266], [6.261, 9.018, 18.822], [2.384, 0.389, 15.976], [2.182, 8.8, 12.059], [5.824, 6.016, 18.971], [9.301, 2.67, 13.114], [2.964, 4.802, 14.887], [4.302, 3.512, 15.092], [0.492, 2.522, 19.0], [0.857, 1.754, 14.957]]}, "structure_after_r2SCAN": {"cell_angstrom": [10.5, 10.5, 30.0], "elements": "O O O Si O Si Si Si O O O O O O Si O Si Si O O O O O O Si O Si O O Si Si Si O Si O O O Si Si O O O O O O O O Si O O O Si O Si O O O O O O Si O Si O Si O Si O Si O Si O O O O O O O Hf O O O O O O Hf Hf Hf O Hf O Hf O O Hf O O O O O O O O O O Hf O O Hf O O O O Hf O Hf Hf O O O O Hf O Hf O O Hf O O O Hf Hf O O Hf Hf Hf Hf O Hf Hf O O Hf O Ta Ta O O O O O Ta O Ta O O Ta Gd O O O Gd O O O O Ta O O", "tags": "10100011111111100111100011000101010111110011101110101110000000100111000011211211212212221111122212121121122211221111222221211221111121222221222111111111111111111111111111", "positions_angstrom": [[5.706, 7.769, 11.591], [4.009, 0.845, 5.948], [1.039, 0.755, 12.192], [4.506, 9.771, 6.063], [3.148, 3.468, 6.415], [2.521, 4.906, 7.011], [3.728, 5.21, 9.917], [9.259, 2.911, 9.451], [5.175, 10.459, 12.461], [9.895, 5.022, 11.424], [7.609, 4.582, 12.548], [10.157, 9.114, 12.621], [1.452, 3.427, 12.066], [8.744, 7.118, 12.534], [5.341, 1.594, 12.434], [4.399, 2.02, 8.308], [7.486, 9.611, 6.254], [3.905, 2.254, 9.887], [4.425, 2.439, 13.469], [2.592, 1.43, 10.379], [7.534, 9.493, 12.173], [7.993, 0.663, 6.113], [10.472, 0.589, 6.497], [8.596, 8.468, 5.84], [6.014, 9.391, 11.586], [5.269, 5.325, 10.369], [9.773, 7.464, 6.396], [3.448, 8.718, 5.351], [9.188, 4.302, 8.525], [1.157, 9.771, 12.845], [3.411, 1.947, 7.01], [8.45, 5.708, 11.746], [0.634, 7.739, 5.506], [1.301, 2.023, 11.197], [2.069, 1.305, 7.668], [4.094, 9.738, 15.037], [1.304, 6.309, 12.456], [8.843, 8.629, 11.855], [0.646, 4.773, 12.477], [8.168, 2.918, 10.634], [2.666, 6.396, 6.303], [0.243, 10.16, 8.893], [9.025, 8.691, 10.248], [3.344, 3.719, 10.313], [0.193, 4.685, 14.023], [9.349, 5.873, 6.323], [5.878, 9.807, 10.014], [1.896, 7.355, 11.325], [0.888, 7.735, 10.133], [8.902, 1.745, 8.391], [5.138, 1.976, 10.869], [9.834, 4.478, 7.036], [3.056, 6.49, 10.631], [7.999, 3.003, 12.252], [0.179, 2.452, 10.098], [1.863, 9.152, 7.192], [10.144, 7.732, 7.972], [6.03, 9.548, 5.481], [9.42, 3.087, 6.231], [0.948, 4.583, 7.185], [9.185, 1.55, 6.791], [3.348, 5.159, 8.369], [6.078, 6.704, 10.391], [7.209, 9.273, 7.817], [2.166, 7.961, 6.077], [6.868, 1.998, 12.767], [10.335, 8.618, 9.298], [7.63, 6.238, 10.452], [1.078, 0.036, 7.553], [4.611, 9.432, 7.66], [5.838, 8.989, 8.615], [5.655, 7.423, 9.003], [0.498, 3.966, 20.923], [8.289, 6.633, 17.912], [1.729, 3.99, 24.484], [5.741, 4.827, 15.554], [8.555, 5.862, 15.164], [4.168, 0.48, 24.534], [9.998, 0.514, 19.248], [3.597, 2.354, 19.139], [1.764, 2.243, 22.527], [0.136, 3.806, 16.524], [1.728, 0.489, 24.48], [6.98, 7.484, 24.484], [0.549, 0.466, 20.933], [5.605, 3.984, 23.01], [0.357, 3.986, 23.008], [8.274, 5.733, 24.108], [3.279, 2.188, 16.088], [7.307, 2.239, 20.366], [3.407, 6.215, 19.634], [7.284, 5.806, 20.43], [0.813, 5.159, 18.576], [4.17, 3.982, 24.534], [5.605, 0.482, 23.012], [9.418, 0.485, 24.536], [5.925, 2.311, 15.914], [1.766, 9.234, 22.526], [1.328, 9.474, 14.397], [9.421, 3.984, 24.534], [8.773, 1.902, 15.758], [3.611, 4.562, 17.492], [9.737, 2.237, 22.718], [2.997, 0.588, 20.718], [8.369, 7.412, 20.65], [8.272, 9.232, 24.11], [9.742, 9.238, 22.72], [4.488, 2.232, 22.721], [7.441, 9.154, 20.473], [1.105, 9.938, 18.629], [7.015, 5.735, 22.525], [9.74, 5.735, 22.715], [0.968, 7.535, 20.805], [1.874, 4.99, 16.59], [5.832, 7.452, 20.891], [9.778, 3.808, 18.45], [8.27, 2.234, 24.111], [4.49, 9.231, 22.718], [7.016, 9.229, 22.527], [6.98, 3.986, 24.481], [1.73, 7.483, 24.478], [4.504, 0.586, 19.379], [1.766, 5.731, 22.522], [5.251, 9.228, 16.405], [8.374, 4.104, 20.0], [4.49, 5.732, 22.718], [0.354, 0.488, 23.011], [5.915, 0.453, 20.846], [2.97, 4.103, 20.695], [5.894, 3.91, 20.816], [1.875, 9.351, 20.387], [1.968, 2.353, 20.443], [9.422, 7.482, 24.531], [8.427, 0.54, 20.663], [0.357, 7.484, 23.006], [5.608, 7.482, 23.011], [3.021, 5.732, 24.106], [3.02, 2.234, 24.109], [4.17, 7.482, 24.535], [4.376, 4.247, 19.273], [3.022, 9.231, 24.108], [7.014, 2.233, 22.528], [6.977, 0.483, 24.481], [1.582, 5.639, 20.397], [1.325, 6.722, 16.092], [8.157, 8.432, 17.306], [7.247, 5.616, 16.368], [3.745, 8.955, 19.784], [7.09, -0.148, 16.766], [7.924, 3.989, 17.253], [9.45, 8.647, 16.062], [8.664, 1.929, 18.538], [7.284, 1.783, 16.965], [8.851, 9.37, 18.845], [10.146, 2.851, 14.844], [6.154, 1.947, 18.718], [4.163, -0.066, 17.563], [4.763, 7.471, 19.084], [10.439, 7.286, 14.647], [4.283, 7.698, 17.317], [6.697, 7.666, 16.186], [6.327, 8.794, 18.753], [2.39, 0.17, 16.015], [2.215, 8.777, 12.028], [5.906, 5.759, 18.856], [9.332, 2.617, 13.068], [2.904, 4.591, 14.884], [4.303, 3.378, 15.175], [0.596, 2.271, 18.911], [0.959, 1.672, 14.866]]}, "run_times": ["melt and quench of 2 cells with the learned potential PET-MAD, 64 runs (170 atoms): 2,797 to 6,468 s each on 4 vCPUs (AMD EPYC, Intel Xeon).", "r²SCAN relaxation in VASP, 127 runs (170 atoms): 1,144 to 11,300 s each on 16 vCPUs (AMD EPYC, Intel Xeon).", "HSE06 single point in VASP, 4 runs (170 atoms): 1,618 to 2,633 s each on 16 vCPUs (AMD EPYC)."]}